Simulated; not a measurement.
{"formula": "ScAu2", "space_group": "I4/mmm", "property": "relaxed structure and ground state", "method": {"name": "PBE0", "program": "dft", "in_general": "The crystal is relaxed with density functional theory in a plane-wave PAW code, using PBE0, a hybrid functional with a quarter of exact exchange, with spin. DFT starts from a learned potential's guess (PET-MAD or PET-OMat) where that lies near the starting structure, and from the starting structure too where the guess goes far. A few collinear magnetic orders are tried wherever a moment survives, and the relaxation keeps the starting symmetry unless such an order lowers it. All this is at 0 K, for perfectly ordered crystals, without zero-point energy, spin–orbit coupling, a Hubbard U or long-range dispersion forces. Here r²SCAN relaxes each crystal first and searches its magnetic orders. PBE0 then relaxes it again on a coarser k-mesh, and its energy is corrected to the usual mesh by the change that r²SCAN shows between the two. In HSE06, where we tested it, that leaves an error of about 2 meV per atom in an insulator, and up to 20 in a metal. Where both functionals give a crystal no moments and a gap of over 0.15 eV, and r²SCAN shows that the coarser mesh displaces its structure, that is corrected in the same way."}, "notes": ["PBE0 began from r²SCAN's result, and ran on a coarser k-mesh. Its energy is corrected to the usual mesh by the change that r²SCAN shows between the two, which in a metal leaves it uncertain by 5 to 20 meV per atom."], "values": {"volume_Å3_per_atom": 18.32, "density_g_per_cm3": 13.26, "formation_energy_eV_per_atom": -0.853, "band_gap_eV": 0.0, "magnetic_order": "none"}, "structure": {"cell": {"a": 3.525, "c": 8.847}, "sites": [["Sc", "2a", 0, 0, 0], ["Au", "4e", 0, 0, 0.3371]], "relaxed_in": "PBE0", "starting_structure": "a calculated one from the Materials Project", "before_relaxation": {"space_group": "I4/mmm", "cell": {"a": 3.544, "c": 8.777}, "sites": [["Sc", "2a", 0, 0, 0], ["Au", "4e", 0, 0, 0.3369]]}}, "notes_on_the_results": {"notes": ["Relaxed ScAu₂: space group I4/mmm, 3 atoms in the primitive cell, 18.32 Å³ per atom, 13.26 g/cm³", "Neighbours: Sc has 10 Au (8 at 2.88 and 2 at 2.98 Å) and 4 Sc at 3.52 Å. Au has 5 Sc (4 at 2.88 and 1 at 2.98 Å) and 5 Au (1 at 2.88 and 4 at 2.93 Å).", "Formation energy: −0.853 eV per atom, from hcp Sc (space group P6_3/mmc, ferromagnetic in the lowest state that our search found in PBE0, unlike the real metal) and fcc Au (space group Fm-3m).", "Magnetism: no moments. No lower state with moments came from a search in r²SCAN.", "r²SCAN had relaxed the crystal to 18.31 Å³ per atom.", "Band gap (PBE0): none, so it is a metal."]}, "run_times": {"this_calculation": ["r²SCAN single point, 6 runs (3 atoms): from 3 s (576 k-points, light settings) to 10 s (4,000 k-points) on 4 vCPUs (AMD EPYC), summing to 34 s.", "r²SCAN relaxation (3 atoms, 864 k-points, 5 steps): 9 s on 4 vCPUs (AMD EPYC).", "r²SCAN relaxation (3 atoms, 4,000 k-points, 5 steps): 11 s on 16 vCPUs (AMD EPYC).", "PBE0 relaxation (3 atoms, 432 k-points, 4 steps): 1.9 min on 16 vCPUs (AMD EPYC).", "Together these used 36 vCPU-minutes."]}}